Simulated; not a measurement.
{"formula": "In4SnS4", "space_group": "Pa-3", "property": "electric field gradients and quadrupole couplings", "method": {"name": "r²SCAN+rVV10", "program": "dft", "known_error": "In our tests on 74 crystals, 83 quadrupole couplings of various elements lay typically 10% from the measured ones, and within 25% four times in five, though small ones can be far off."}, "notes": ["The gradients are for atoms at rest. Vzz is the tensor's principal value of largest size. A coupling is the size of eQVzz/h, for the isotope's tabulated quadrupole moment Q (Stone, IAEA, INDC(NDS)-0833, 2021). A site's number counts its element's sites in the structure's order.", "Spin–orbit coupling is left out, which can move the gradients at and beside In and Sn. In our tests it moved some heavy elements' by next to nothing, and Bi's in Bi₂Se₃ by over half.", "The remaining notes are on the crystal's structure and ground state.", "The gap in r²SCAN+rVV10 is typically 20 to 30% too narrow, by our tests."], "structure": {"cell": {"a": 12.416}, "sites": [["In", "8c", 0.2287, 0.2287, 0.2287], ["In", "24d", 0.0267, 0.5676, 0.7304], ["Sn", "8c", 0.0995, 0.0995, 0.0995], ["S", "8c", 0.4248, 0.4248, 0.4248], ["S", "24d", 0.073, 0.741, 0.176]], "relaxed_in": "r²SCAN+rVV10", "starting_structure": "a calculated one from the Materials Project"}, "values": {"sites": {"In1": {"Vzz_1e21_V_per_m2": -12.7, "asymmetry": 0.0, "Vzz_axis": "along ⟨111⟩ (towards a neighbouring Sn)", "isotope": "115In", "quadrupole_coupling_size_MHz": 237, "highest_NQR_line_MHz": 39.5}, "In2": {"Vzz_1e21_V_per_m2": -13.1, "asymmetry": 0.07, "Vzz_axis": "towards a neighbouring Sn", "isotope": "115In", "quadrupole_coupling_size_MHz": 244, "highest_NQR_line_MHz": 40.7}, "Sn": {"Vzz_1e21_V_per_m2": -0.112, "asymmetry": 0.0}, "S1": {"Vzz_1e21_V_per_m2": -7.8, "asymmetry": 0.0, "isotope": "33S", "quadrupole_coupling_size_MHz": 13.1, "highest_NQR_line_MHz": 6.54}, "S2": {"Vzz_1e21_V_per_m2": -4.56, "asymmetry": 0.66, "isotope": "33S", "quadrupole_coupling_size_MHz": 7.66, "highest_NQR_line_MHz": 4.1}}}, "ground_state": {"method": "r²SCAN+rVV10", "program": "dft", "energy_above_hull_meV_per_atom": 0, "magnetic_order": "none"}, "notes_on_the_results": {"notes": ["By Löwdin's projections, In1's p orbital along the axis of Vzz holds 0.62 electrons, and the two across it 0.45 each on average; In2's p orbital along the axis of Vzz holds 0.65 electrons, and the two across it 0.46 each on average. These counts move charge from anions to cations, so they compare only between sites with like neighbours, and to about 0.03 electron. In our tests an imbalance of under 0.2 electron followed the gradient poorly."]}, "run_times": {"this_property": ["r²SCAN+rVV10 single point with electric field gradients (72 atoms, 3×3×3 k-mesh): 37 s on 16 vCPUs (AMD EPYC).", "r²SCAN+rVV10 single point (72 atoms, 3×3×3 k-mesh): 56 s on 16 vCPUs (AMD EPYC).", "Together these used 25 vCPU-minutes."]}}